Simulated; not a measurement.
{"formula": "KNaVSe3", "space_group": "C2/c", "property": "magnetic ground state among collinear orders", "method": {"name": "r²SCAN+rVV10", "program": "dft", "known_error": "On insulators without a U in our tests, it told rightly whether a magnet has a net moment or is an antiferromagnet in 124 of 135, missed measured ordered moments by 0.4 μB on average, and gave an order to 9 of 22 that really have none. Its competing phases and elements may have used any of our builds. Put on one zero, their energies agreed within 0.13 meV per atom in nine of ten, but about one magnetic run in fifty ended in another state."}, "notes": ["The moments are spins alone, and a site's is that within a sphere whose radius is about 0.4 of its atom's shortest bond.", "A label such as Se1 counts that element's sites, in the structure's order.", "Without a U, the gap in r²SCAN+rVV10 of a compound with moments on an open d shell can be several times too narrow."], "caution": "Some of these results are doubtful; see the notes after them.", "structure": {"cell": {"a": 7.14, "b": 13.652, "c": 6.774, "beta": 102.22}, "sites": [["K", "4e", 0, 0.2492, 0.25], ["Na", "4e", 0, 0.5723, 0.25], ["V", "4e", 0, 0.9446, 0.25], ["Se", "4e", 0, 0.7773, 0.25], ["Se", "8f", 0.2182, 0.0422, 0.4949]], "relaxed_in": "r²SCAN+rVV10", "starting_structure": "a calculated one, made by putting other elements into a structure from the Materials Project or the Crystallography Open Database and relaxing it with the learned potential PET-OMat"}, "values": {"magnetic_order": "ferromagnetic", "kind_of_order_is_decided_in_this_method": true, "net_moment_μB_per_formula_unit": 1.0, "magnetisation_T": 0.072, "site_moments_μB": {"V": 1.08, "Se1": -0.08, "Se2": -0.05}, "list_of_orders": [{"order": "parallel spins", "energy_meV_per_magnetic_atom": 0}, {"order": "spins opposed in none of the V–V pairs at 3.71 Å and half at 6.88 Å", "energy_meV_per_magnetic_atom": 1.4}, {"order": "spins opposed in none of the V–V pairs at 3.71 Å and all at 6.88 Å", "energy_meV_per_magnetic_atom": 1.9}, {"order": "spins opposed in 1/4 of the V–V pairs at 3.71 Å and all at 6.88 Å", "energy_meV_per_magnetic_atom": 8.7}, {"order": "spins opposed in all of the V–V pairs at 3.71 Å and all at 6.88 Å", "energy_meV_per_magnetic_atom": 30}]}, "ground_state": {"method": "r²SCAN+rVV10", "program": "dft", "energy_above_hull_meV_per_atom": 53}, "notes_on_the_results": {"notes": ["By their coarse meshes of k-points, the list's energies can be several meV off.", "This is the lowest state found from 11 collinear starts. The list's distances and energies, per V, are from rougher runs with fewer k-points, on the structure relaxed from parallel spins. With the full k-points, and relaxed only where that promised a gain, the best other state lies 1.4 meV per V higher. The list leaves out further states, from +14.9 up."]}}